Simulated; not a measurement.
{"formula": "Zr2Ta3Fe", "space_group": "P6_3/mmc", "property": "magnetic ground state among collinear orders", "method": {"name": "r²SCAN", "program": "dft", "known_error": "On metals of V to Ni other than oxides and halides in our tests, it told rightly whether a magnet has a net moment or is an antiferromagnet in 82 of 96, made strong magnets' net moments 14% too large on average, and gave moments to 13 of 22 that have no magnetic order. Its competing phases and elements may have used any of our builds. Put on one zero, their energies agreed within 0.13 meV per atom in nine of ten, but about one magnetic run in fifty ended in another state."}, "notes": ["The moments are spins alone, and a site's is that within a sphere whose radius is about 0.4 of its atom's shortest bond.", "The values with spin–orbit coupling rest on a further run, with no atom moved and the spins started along c. All the others leave it out.", "The polarisation is averaged over about 0.1 eV.", "Moments that are too large can reverse the polarisation's sign, as they do in iron.", "r²SCAN puts the magnetic metals Cr, Fe and Co too low in energy beside many of their compounds, so one that has been made can seem unstable, most of all where that element is among its competing phases.", "In our tests r²SCAN made most magnetic metals' net moments too large, a few by over half. A weak moment can be several times too large, and even a large one may not be real."], "caution": "Some of these results are doubtful; see the notes after them.", "values": {"magnetic_order": "ferrimagnetic", "kind_of_order_is_decided_in_this_method": true, "net_moment_μB_per_formula_unit": 0.2, "magnetisation_T": 0.02, "site_moments_μB": {"Zr": -0.14, "Ta": -0.14, "Fe": 1.56}, "spin_polarisation_at_fermi_level_percent": 12, "with_spin_orbit": {"sizes_of_spin_moments_μB": {"Ta": 0.15, "Fe": 1.56}, "net_spin_moment_μB_per_formula_unit": 0.15}, "without_it_on_the_same_k_points": {"sizes_of_spin_moments_μB": {"Ta": 0.16, "Fe": 1.55}, "net_spin_moment_μB_per_formula_unit": 0.11}, "list_of_orders": [{"order": "parallel spins on Fe", "energy_meV_per_magnetic_atom": 0}, {"order": "spins opposed in none of the Fe–Fe pairs at 4.11 Å and 1/3 at 5.62 Å", "energy_meV_per_magnetic_atom": 10.2}, {"order": "spins opposed in none of the Fe–Fe pairs at 4.11 Å and 2/3 at 5.62 Å", "energy_meV_per_magnetic_atom": 17.3}, {"order": "spins opposed in half of the Fe–Fe pairs at 4.11 Å and none at 5.62 Å", "energy_meV_per_magnetic_atom": 18.4}, {"order": "spins opposed in all of the Fe–Fe pairs at 4.11 Å and none at 5.62 Å", "energy_meV_per_magnetic_atom": 30}]}, "structure": {"cell": {"a": 5.623, "c": 8.221}, "sites": [["Zr", "4f", "1/3", "2/3", 0.0622], ["Ta", "6h", 0.8339, 0.6678, 0.25], ["Fe", "2a", 0, 0, 0]], "relaxed_in": "r²SCAN", "starting_structure": "a calculated one from the Alexandria database"}, "ground_state": {"method": "r²SCAN", "program": "dft", "energy_above_hull_meV_per_atom": 23}, "notes_on_the_results": {"notes": ["By their coarse meshes of k-points, the list's energies can be several meV off.", "The sites' moments are largely cancelled by an opposed spin that is spread over the other atoms and between them.", "This is the lowest state found from 13 collinear starts. The list's distances and energies, per Fe, are from rougher runs with fewer k-points, on the structure relaxed from parallel spins. With the two compared states relaxed and with the full k-points, the best other state of short period whose large spins aren't parallel (spins opposed in none of the pairs at 4.11 Å and 2/3 at 5.62 Å) lies 18.7 meV per Fe higher. An order that turns over less often, as with two layers up and two down, or unevenly, as with one spin in four, lies closer to parallel spins, at +11.8 meV per Fe with the full k-points, but isn't counted as the best other state. At least one more order whose period is longer than the shortest in its direction lies closer too, and isn't counted either. The list leaves out further states, from +38 up."]}}